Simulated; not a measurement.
{"material": "amorphous La₈₁Si₁₉ oxide", "family": "amorphous high-κ oxides", "design": {"base": "La", "second": "Si", "second_percent": 19, "third": null, "third_percent": 0, "fourth": null, "fourth_percent": 0, "nitrogen": 0}, "nominal_atomic_percent": {"La": 31.21, "O": 61.46, "Si": 7.32}, "method": "One cell of this glass, which learned potentials quenched from the melt and DFT then relaxed. One cell's values scatter about the glass's. Springs kept the hot anions from pairing. So fast a quench leaves more disorder than a real glass has, and the composition may really crystallise or unmix. VASP then calculated the cells in r²SCAN+rVV10 at one k-point, without spin. A cell counts as relaxed if no force is over 0.15 eV/Å. A learned potential proposes how the ions follow a strain or a field, and directions in which it slides are pinned. That can leave one cell's modulus a fifth too high. The moduli are Voigt's averages, an upper bound. Neighbours are counted within 1.32 times the cation's usual distance to its three nearest anions, and their means are over the cations. The mean bond length averages each kind of bond's median. The formation energy is from the elements' crystals and molecules, whose runs had their own cutoff and k-meshes, with no correction. The electrons' responses are plain r²SCAN's. The spectrum is of independent electrons on a finer mesh, with the empty bands raised by HSE06's shift. Tauc's line is fitted where α is 30,000 to 200,000 per cm, and no gap is given where it ends well below the cells' lowest transitions. The index is at 633 nm, from ε∞ in a finite field, with that spectrum's dispersion.", "check_against_measurements": {"summary": "Against measurements on dense films and bulk glasses of oxides and oxynitrides, this method's mean error, and its root-mean-square error in a change, were: density 1% low and 5% (45 cases); Young's modulus 18% low and 21% (29 cases); index 1% high and 3% (34 cases); dielectric constant κ 3% low and 37% (76 cases); Tauc gap 13% low and 23% (31 cases, and 1 with no value). Over amorphous materials of all sorts, they were 1% high and 2% for 50 bond lengths, and 1% high and 13% for 53 coordination numbers. No formation energy or thermal conductivity was compared.", "properties": {"density": {"bar": "met", "least_change_taken_as_resolved": "12%"}, "Young's modulus": {"bar": "missed, with an error in a change of 21% (23% among films), against a bar of 11% and 64% for predicting no change", "least_change_taken_as_resolved": "26%"}, "refractive index": {"bar": "missed, with an error in a change of 4.1% among films, against a bar of 3.5% and 19% for predicting no change", "least_change_taken_as_resolved": "7%"}, "dielectric constant κ": {"bar": "missed, with an error in a change of 37% (45% among films), against a bar of 15% and 90% for predicting no change", "least_change_taken_as_resolved": "57%"}, "Tauc gap": {"bar": "missed, with an error in a change of 23%, against a bar of 9% and 39% for predicting no change", "least_change_taken_as_resolved": "26%"}, "mean bond length": {"bar": "missed, with an error in a change of 2.7% among films, against a bar of 2% and 22% for predicting no change", "least_change_taken_as_resolved": "4%"}, "mean coordination number": {"bar": "missed, with an error in a change of 13% (15% among films), against a bar of 10% and 69% for predicting no change", "least_change_taken_as_resolved": "17%"}}}, "known_limit": "In the comparison with measurements, five of nine films with much La or Zr had a calculated κ of 1.6 to 1.8 times the measured one, though two of LaLuO₃ had a third too little. So a rise in κ that comes from adding either may not be real.", "atoms_in_the_cell": {"La": 32, "O": 62, "Si": 7}, "density_g_per_cm3": 5.84, "youngs_modulus_gpa": 84.923, "mean_coordination": 6.333, "mean_bond_length_angstrom": 2.391, "formation_energy_ev_per_atom": -3.618, "bulk_modulus_gpa": 85.295, "shear_modulus_gpa": 31.829, "failures": [], "structure_from_the_learned_potential": {"cubic_cell_side_angstrom": 11.727, "positions_angstrom": {"La": [[5.263, 3.534, 7.302], [6.855, 0.004, 2.863], [1.645, 3.063, 6.098], [10.809, 0.06, 8.368], [1.402, 5.314, 11.218], [8.152, 1.417, 10.73], [7.834, 7.638, 2.621], [4.478, 2.257, 11.579], [5.053, 7.652, 8.523], [7.83, 6.202, 6.605], [5.614, 9.263, 5.237], [9.845, 3.382, 5.281], [3.555, 6.096, 5.202], [0.036, 1.585, 0.474], [2.783, 3.675, 2.624], [10.131, 10.078, 0.759], [7.706, 0.947, 6.551], [5.377, 5.524, 0.802], [1.583, 9.958, 10.717], [9.408, 9.346, 5.901], [2.085, 9.544, 6.306], [9.694, 7.39, 9.843], [11.472, 5.898, 3.057], [6.424, 3.57, 3.738], [11.631, 6.329, 6.498], [2.808, 11.449, 2.244], [9.018, 4.711, 0.692], [5.952, 9.848, 0.16], [11.229, 0.184, 4.434], [10.637, 3.732, 9.152], [3.486, 8.219, 2.301], [4.328, 11.572, 8.177]], "O": [[3.235, 1.638, 9.538], [2.575, 1.698, 1.138], [9.29, 1.803, 8.688], [8.454, 10.633, 8.042], [3.545, 8.346, 4.571], [0.239, 7.988, 4.826], [8.274, 9.381, 10.479], [5.026, 3.273, 1.941], [0.885, 1.829, 8.051], [11.293, 4.045, 6.891], [3.738, 5.953, 2.65], [11.524, 10.406, 6.471], [10.664, 5.538, 10.843], [7.409, 8.209, 8.253], [1.344, 10.235, 3.885], [3.022, 1.5, 4.042], [9.963, 0.861, 6.207], [4.535, 9.357, 7.218], [7.409, 3.762, 6.073], [9.706, 6.754, 1.76], [7.478, 6.226, 10.931], [8.606, 5.103, 8.853], [6.051, 10.141, 9.399], [6.105, 1.491, 8.171], [7.137, 5.361, 2.312], [2.288, 10.405, 8.527], [7.78, 7.92, 4.947], [9.879, 7.517, 7.395], [5.656, 7.785, 1.345], [5.92, 0.41, 0.357], [0.894, 0.51, 10.21], [3.712, 1.799, 6.594], [0.818, 5.695, 8.763], [3.899, 11.22, 5.606], [6.036, 5.365, 8.77], [3.09, 6.622, 9.655], [7.843, 9.927, 1.696], [5.53, 6.831, 6.384], [0.903, 8.064, 2.313], [11.28, 8.853, 10.748], [7.538, 10.766, 5.098], [3.441, 4.401, 0.079], [6.956, 3.722, 10.693], [9.836, 3.549, 2.724], [9.889, 5.673, 4.99], [8.381, 1.772, 3.985], [9.98, 0.075, 11.056], [7.902, 2.145, 1.502], [10.55, 9.618, 3.369], [4.54, 4.02, 4.993], [0.166, 2.302, 4.549], [1.077, 3.074, 10.349], [3.083, 4.815, 7.558], [2.273, 7.226, 7.168], [0.82, 4.487, 1.565], [5.655, 1.321, 4.758], [3.467, 9.841, 0.409], [5.0, 10.337, 2.872], [9.923, 2.852, 11.309], [1.429, 5.066, 4.709], [10.148, 0.856, 2.258], [0.722, 11.061, 1.038]], "Si": [[0.328, 8.981, 3.529], [1.631, 1.78, 9.493], [7.579, 9.649, 9.025], [2.342, 6.057, 8.331], [7.26, 5.062, 9.792], [9.132, 2.09, 2.539], [4.097, 1.05, 5.175]]}}, "structure_relaxed_by_dft": {"cubic_cell_side_angstrom": 11.701, "positions_angstrom": {"La": [[5.242, 3.52, 7.301], [6.833, 0.018, 2.842], [1.652, 3.064, 6.078], [10.805, 0.045, 8.349], [1.392, 5.315, 11.219], [8.128, 1.412, 10.669], [7.825, 7.622, 2.618], [4.497, 2.261, 11.535], [5.036, 7.629, 8.499], [7.815, 6.189, 6.604], [5.603, 9.24, 5.213], [9.827, 3.378, 5.269], [3.54, 6.085, 5.193], [0.028, 1.59, 0.478], [2.779, 3.648, 2.615], [10.112, 10.036, 0.753], [7.702, 0.952, 6.545], [5.363, 5.515, 0.807], [1.577, 9.948, 10.675], [9.389, 9.34, 5.88], [2.089, 9.517, 6.293], [9.675, 7.363, 9.824], [11.429, 5.878, 3.049], [6.398, 3.559, 3.734], [11.615, 6.326, 6.485], [2.815, 11.428, 2.212], [9.0, 4.695, 0.68], [5.933, 9.819, 0.162], [11.25, 0.183, 4.402], [10.64, 3.717, 9.127], [3.456, 8.199, 2.283], [4.321, 11.555, 8.167]], "O": [[3.239, 1.65, 9.51], [2.565, 1.692, 1.123], [9.284, 1.787, 8.643], [8.457, 10.588, 8.041], [3.547, 8.317, 4.543], [0.279, 7.972, 4.822], [8.271, 9.339, 10.481], [5.02, 3.244, 1.936], [0.877, 1.854, 8.029], [11.267, 4.051, 6.869], [3.716, 5.941, 2.634], [11.514, 10.383, 6.461], [10.654, 5.523, 10.831], [7.394, 8.159, 8.266], [1.374, 10.204, 3.855], [2.973, 1.476, 4.04], [9.944, 0.836, 6.159], [4.538, 9.346, 7.207], [7.375, 3.76, 6.064], [9.682, 6.769, 1.716], [7.459, 6.213, 10.912], [8.59, 5.06, 8.843], [6.046, 10.127, 9.393], [6.104, 1.494, 8.184], [7.123, 5.351, 2.323], [2.276, 10.406, 8.497], [7.757, 7.906, 4.94], [9.862, 7.51, 7.383], [5.626, 7.773, 1.332], [5.884, 0.414, 0.381], [0.888, 0.523, 10.191], [3.697, 1.787, 6.59], [0.806, 5.694, 8.763], [3.885, 11.181, 5.603], [6.013, 5.345, 8.75], [3.089, 6.63, 9.668], [7.83, 9.913, 1.696], [5.518, 6.791, 6.367], [0.89, 8.033, 2.282], [11.265, 8.836, 10.697], [7.512, 10.749, 5.097], [3.437, 4.392, 0.077], [6.913, 3.705, 10.684], [9.827, 3.552, 2.702], [9.864, 5.672, 4.971], [8.342, 1.795, 3.974], [9.949, 0.079, 11.045], [7.89, 2.149, 1.473], [10.533, 9.592, 3.372], [4.476, 3.985, 4.974], [0.159, 2.313, 4.531], [1.079, 3.084, 10.34], [3.069, 4.803, 7.567], [2.28, 7.221, 7.17], [0.799, 4.465, 1.577], [5.627, 1.316, 4.734], [3.457, 9.785, 0.373], [4.988, 10.317, 2.844], [9.903, 2.847, 11.264], [1.41, 5.066, 4.717], [10.13, 0.852, 2.269], [0.717, 11.039, 1.05]], "Si": [[0.344, 8.956, 3.513], [1.63, 1.794, 9.473], [7.571, 9.609, 9.024], [2.335, 6.054, 8.342], [7.235, 5.043, 9.776], [9.107, 2.093, 2.532], [4.071, 1.04, 5.164]]}}, "run_times": ["melt and quench on the learned potential PET-MAD-S 1.6 (with VASP's single points, to correct its pressure), 6 runs (101 to 104 atoms): 4,390 to 8,163 s each on 4 vCPUs (AMD EPYC, Intel Xeon).", "r²SCAN+rVV10 relaxation in VASP, 6 runs (101 to 104 atoms): 681 to 1,294 s each on 16 vCPUs (AMD EPYC, Intel Xeon).", "r²SCAN response to a field in VASP, 4 runs (101 to 104 atoms): 1,771 to 5,087 s each on 16 vCPUs (AMD EPYC, Intel Xeon).", "r²SCAN+rVV10 force constants in VASP, 4 runs (101 to 104 atoms): 1,684 to 2,998 s each on 16 vCPUs (AMD EPYC, Intel Xeon).", "r²SCAN+rVV10 elastic constants in VASP, 6 runs (101 to 104 atoms): 2,502 to 3,332 s each on 16 vCPUs (AMD EPYC, Intel Xeon).", "HSE06 levels in VASP, 4 runs (101 to 104 atoms): 468 to 541 s each on 16 vCPUs (AMD EPYC, Intel Xeon).", "r²SCAN optical spectrum in VASP, 4 runs (101 to 104 atoms): 1,383 to 2,120 s each on 16 vCPUs (AMD EPYC, Intel Xeon).", "r²SCAN response to a field in VASP (again, by damped steps, as the Born charges had missed their sum rule) (104 atoms): 7,327 s on 16 vCPUs (AMD EPYC)."]}